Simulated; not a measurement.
{"formula": "Rb2Na12Te7", "space_group": "P-6", "property": "relaxed structure and formation energy", "method": {"name": "r²SCAN+rVV10", "program": "dft"}, "notes": ["A learned potential took the relaxation's first steps, and DFT finished it. No distortion of lower symmetry was looked for, except any that an order of spins or orbitals brings, so the crystal may be unstable against one.", "The values with spin–orbit coupling rest on a further run, with no atom moved. All the others leave it out.", "The hull is built from a list of measured and predicted phases of these elements, in the same method. Most of those were relaxed by a learned potential and then loosely by DFT, which in a few left the potential's cell as it was.", "A label such as Rb1 counts that element's sites, in the structure's order.", "The formation energy is relative to bcc Rb, bcc Na and trigonal Te.", "Our list of phases has no other structure of this formula, so none was compared.", "The gap in r²SCAN+rVV10 is typically 20 to 30% too narrow, by our tests.", "With spin–orbit coupling a gap in r²SCAN+rVV10 is usually too narrow, so it needn't be nearer the real one than the gap without."], "structure": {"cell": {"a": 12.462, "c": 4.855}, "sites": [["Rb", "1a", 0, 0, 0], ["Rb", "1d", "1/3", "2/3", 0.5], ["Na", "3j", 0.096, 0.3921, 0], ["Na", "3j", 0.3891, 0.2136, 0], ["Na", "3k", 0.0541, 0.7687, 0.5], ["Na", "3k", 0.5477, 0.1167, 0.5], ["Te", "1e", "2/3", "1/3", 0], ["Te", "3j", 0.0797, 0.6305, 0], ["Te", "3k", 0.2595, 0.0451, 0.5]], "relaxed_in": "r²SCAN+rVV10", "before_relaxation": {"source": "a calculated one from the Alexandria database", "space_group": "P-6", "cell": {"a": 12.674, "c": 4.901}, "sites": [["Rb", "1a", 0, 0, 0], ["Rb", "1d", "1/3", "2/3", 0.5], ["Na", "3j", 0.0963, 0.3922, 0], ["Na", "3j", 0.39, 0.2145, 0], ["Na", "3k", 0.0538, 0.7686, 0.5], ["Na", "3k", 0.5451, 0.1149, 0.5], ["Te", "1e", "2/3", "1/3", 0], ["Te", "3j", 0.0796, 0.6305, 0], ["Te", "3k", 0.2595, 0.0448, 0.5]]}}, "values": {"formation_energy_eV_per_atom": -1.131, "energy_above_hull_meV_per_atom": 2, "cohesive_energy_eV_per_atom": 2.69, "band_gap_eV": 2.41, "gap_is_direct": true, "least_direct_gap_eV": 2.41, "density_g_per_cm3": 3.41, "volume_Å3_per_atom": 31.1, "magnetic_order": "none", "formation_energy_with_spin_orbit_eV_per_atom": -1.125, "band_gap_with_spin_orbit_eV": 2.27, "least_direct_gap_with_spin_orbit_eV": 2.27, "dimensions_of_bonding": 3, "is_polar": false, "nearest_neighbours_Å": {"Na–Te": 3.01, "Rb–Te": 3.83}, "neighbours": {"Rb1 and Rb2": "6 Te at 3.83 to 3.85 Å [RbTe₆ trigonal prism]", "Na1 and Na3": "4 Te at 3.08 to 3.18 Å [NaTe₄ tetrahedron, angles 100 to 113°]", "Na2": "4 Te (1 at 3.01, 1 at 3.06 and 2 at 3.09 Å) [NaTe₄ tetrahedron, angles 98 to 115°]", "Na4": "5 Te (1 at 3.24, 2 at 3.37 and 2 at 3.46 Å) [NaTe₅ square pyramid]", "Te1": "9 Na (3 at 3.01 and 6 at 3.37 Å)", "Te2": "7 Na at 3.06 to 3.46 Å and 2 Rb at 3.83 Å", "Te3": "7 Na at 3.09 to 3.24 Å and 2 Rb at 3.85 Å"}, "shortest_distances_of_other_pairs_Å": {"Na–Na": 3.43}, "lowest_mixture_of_other_formulas": [{"formula": "Na2Te", "space_group": "Fm-3m", "share_of_atoms": 0.714, "formation_energy_eV_per_atom": -1.104, "structure_is_from": "the Materials Project"}, {"formula": "RbNaTe", "space_group": "Pnma", "share_of_atoms": 0.286, "formation_energy_eV_per_atom": -1.207, "structure_is_by_analogy": true}], "energy_above_that_mixture_meV_per_atom": 2}, "notes_on_the_results": {"notes": ["Through their 4 Te, Na1 and Na3 each share edges with 5 Na, and corners with 14 Na (Na–Te–Na 100 to 144°). Through its 4 Te, Na2 shares edges with 7 Na, and corners with 12 Na (Na–Te–Na 104 to 144°). Through its 5 Te, Na4 shares edges with 11 Na, and corners with 12 Na (Na–Te–Na 112 to 139°). That count leaves out Rb.", "The relaxed crystal is itself among the listed phases, one from Alexandria.", "No moments survive from a start with parallel spins.", "The band gap is direct, at Γ. The valence bands are as high at K, to within 0.01 eV."], "on_the_method": {"known_error": "On compounds with a large volume per atom in our tests, it missed measured formation enthalpies by 0.06 eV per atom and volumes by 1.7% on average. Its competing phases and elements may have used any of our builds. Put on one zero, their energies agreed within 0.13 meV per atom in nine of ten, but about one magnetic run in fifty ended in another state."}}, "run_times": {"relaxation_and_ground_state": ["The learned potential PET-MAD, first guess at the structure, which DFT may not use (21 atoms): 12 s on 4 vCPUs (AMD EPYC).", "r²SCAN+rVV10 single point, 2 runs (21 atoms): 15 s (16 k-points) and 41 s (20 k-points, spin-polarised) on 4 vCPUs (Intel Xeon).", "r²SCAN+rVV10 single point (21 atoms, 72 k-points): 17 s on 16 vCPUs (Intel Xeon).", "r²SCAN+rVV10 relaxation (21 atoms, 20 k-points, 4 steps): 15 s on 16 vCPUs (Intel Xeon).", "r²SCAN+rVV10 single point with band energies, 2 runs (21 atoms, 20 k-points): 22 s (bands at 19 k-points) and 36 s (bands at 41 k-points) on 16 vCPUs (Intel Xeon).", "r²SCAN+rVV10+SOC single point with band energies, 2 runs (21 atoms, 16 k-points): 17 s (bands at 8 k-points) and 33 s (with a search for the band edges over many further k-points) on 16 vCPUs.", "Together these used 42 vCPU-minutes."]}}